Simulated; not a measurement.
{"formula": "SrV2SiO8", "space_group": "P-3", "property": "phonon spectrum", "method": {"name": "harmonic phonons by finite displacements in r²SCAN", "program": "Our DFT code for the forces and phonopy 4.13 for the interpolation, with our own scripts for the force constants and sums", "known_error": "In our tests of r²SCAN, 11 of 136 crystals with a measured structure had an imaginary mode, and in 7 crystals whose lowest mode was at 20i to 73i cm⁻¹, VASP's lay within 9 cm⁻¹ of it."}, "notes": ["The force constants are from frozen waves at 4 distinct wavevectors, on a superlattice that is at least 10 Å across.", "The LO–TO splitting is from Born charges and ε∞ found by perturbation theory in our DFT code with r²SCAN.", "The optical frequencies at Γ are without the shift of the longitudinal modes.", "The zone's boundary is listed only where a wave doubles the cell.", "The dispersion's lines are in the reciprocal axes of the conventional cell, and run from Γ up to the wave that doubles the primitive cell. A point with * is interpolated, which is least sure for the lowest branches, and can make a real mode imaginary. At ζ = 0 the longitudinal modes have their shift for that direction.", "A negative frequency is an imaginary one.", "The remaining notes are on the crystal's structure and ground state.", "In our tests on thirteen oxides of pentavalent V, the gap in r²SCAN was from 13% narrower than the measured one to 30% wider, and more often wider."], "caution": "Some of these results are doubtful; see the notes after them.", "structure": {"cell": {"a": 5.228, "c": 6.648}, "sites": [["Sr", "1a", 0, 0, 0], ["V", "2d", "1/3", "2/3", 0.2662], ["Si", "1b", 0, 0, 0.5], ["O", "2d", "1/3", "2/3", 0.019], ["O", "6g", 0.1029, 0.3061, 0.3401]], "relaxed_in": "r²SCAN", "starting_structure": "a calculated one from the Alexandria database"}, "values": {"has_imaginary_modes": true, "most_imaginary_frequency_cm-1": -48, "most_imaginary_at": "A", "highest_frequency_cm-1": 1055, "optical_frequencies_at_gamma_cm-1": [56, 56, 103, 103, 116, 170, 203, 203, 220, 220, 255, 260, 342, 342, 352, 400, 400, 419, 419, 458, 458, 475, 538, 538, 588, 769, 769, 855, 855, 909, 956, 982, 1020], "highest_longitudinal_frequency_at_gamma_cm-1": 1028, "frequencies_at_zone_boundary_cm-1": {"A": [-48, -48, 80, 80, 107, 112, 112, 124, 165, 165, 170, 246, 246, 250, 261, 345, 345, 351, 408, 408, 408, 408, 455, 455, 470, 540, 540, 663, 767, 767, 856, 856, 956, 978, 1023, 1024], "L": [-43, 72, 93, 108, 111, 142, 169, 181, 197, 200, 213, 260, 268, 281, 286, 323, 347, 356, 366, 373, 391, 414, 440, 459, 484, 534, 556, 578, 774, 853, 902, 906, 916, 944, 973, 1049], "M": [42, 51, 78, 91, 120, 135, 148, 180, 192, 221, 234, 262, 276, 280, 287, 323, 331, 355, 363, 370, 392, 409, 429, 467, 497, 538, 566, 584, 776, 852, 889, 895, 937, 943, 971, 1055]}, "dispersion_cm-1": {"(ζ, 0, 0)": {"ζ = 0": [0, 0, 0, 56, 75, 103, 103, 116, 171, 203, 205, 220, 220, 255, 260, 342, 347, 352, 400, 419, 419, 458, 458, 474, 475, 538, 588, 597, 769, 769, 855, 909, 956, 982, 1007, 1020], "ζ = 1/4*": [38, 50, 67, 78, 97, 122, 146, 160, 169, 191, 206, 233, 243, 279, 283, 329, 335, 344, 390, 403, 413, 439, 445, 466, 484, 541, 566, 591, 772, 821, 854, 915, 951, 963, 976, 1046], "ζ = 1/2": [42, 51, 78, 91, 120, 135, 148, 180, 192, 221, 234, 262, 276, 280, 287, 323, 331, 355, 363, 370, 392, 409, 429, 467, 497, 538, 566, 584, 776, 852, 889, 895, 937, 943, 971, 1055]}, "(ζ, ζ, 0)": {"ζ = 0": [0, 0, 0, 56, 75, 103, 103, 116, 171, 203, 205, 220, 220, 255, 260, 342, 347, 352, 400, 419, 419, 458, 458, 474, 475, 538, 588, 597, 769, 769, 855, 909, 956, 982, 1007, 1020], "ζ = 1/3*": [-19, 56, 56, 135, 164, 164, 174, 177, 177, 226, 226, 245, 263, 286, 286, 318, 325, 325, 366, 403, 419, 419, 430, 430, 500, 551, 551, 566, 824, 824, 902, 912, 912, 950, 950, 1054], "ζ = 1/2": [42, 51, 78, 91, 120, 135, 148, 180, 192, 221, 234, 262, 276, 280, 287, 323, 331, 355, 363, 370, 392, 409, 429, 467, 497, 538, 566, 584, 776, 852, 889, 895, 937, 943, 971, 1055]}, "(0, 0, ζ)": {"ζ = 0": [0, 0, 0, 56, 56, 103, 103, 116, 197, 203, 203, 220, 220, 255, 260, 342, 342, 354, 400, 400, 419, 419, 458, 458, 475, 538, 538, 660, 769, 769, 855, 855, 956, 975, 1020, 1028], "ζ = 1/4*": [-18, -18, 54, 54, 68, 111, 111, 121, 181, 181, 186, 237, 237, 252, 261, 344, 344, 353, 402, 402, 416, 416, 456, 456, 473, 539, 539, 662, 768, 768, 855, 855, 956, 976, 1021, 1027], "ζ = 1/2": [-48, -48, 80, 80, 107, 112, 112, 124, 165, 165, 170, 246, 246, 250, 261, 345, 345, 351, 408, 408, 408, 408, 455, 455, 470, 540, 540, 663, 767, 767, 856, 856, 956, 978, 1023, 1024]}}, "density_of_states": {"bin_width_cm-1": 100, "percent_of_modes": [9, 17, 14, 15, 14, 8, 0, 3, 6, 10, 3], "percent_imaginary": 1.0}, "mean_frequency_cm-1": null, "zero_point_energy_meV_per_atom": null, "vibrational_entropy_J_per_K_mol_atoms": null, "isochoric_heat_capacity_J_per_K_mol_atoms": null}, "ground_state": {"method": "r²SCAN", "program": "our DFT code", "energy_above_hull_meV_per_atom": 50, "magnetic_order": "none"}, "notes_on_the_results": {"notes": ["There are imaginary modes at 2 of the 4 wavevectors that were calculated. The lowest calculated mode is 48i cm⁻¹ at A. It has 55% of its kinetic energy on Sr and 41% on O, and moves the atoms mostly perpendicular to c. Sr moves furthest. So the crystal would distort at 0 K, unless zero-point motion prevents it. Heat can make such a structure stable, which harmonic phonons can't show.", "The sums over the modes don't count as values, since they need every mode to be real. With every imaginary mode, which is 1.0% of all, taken as a real one of the same size, the sums over the zone give a mean frequency of 430 cm⁻¹, a zero-point energy of 79.9 meV per atom, and at 298 K an entropy of 19.2 and a heat capacity of 17.4 J/(K·mol of atoms). The lowest gap in the spectrum runs from 501 to 532 cm⁻¹."]}, "run_times": {"this_property": ["Our DFT code, r²SCAN single point, 60 runs: from 8 s (12 atoms, 72 k-points) to 60 s (24 atoms, 36 k-points) on 4 vCPUs (AMD EPYC), summing to 26 min.", "Our DFT code, r²SCAN DFPT permittivity and Born charges with their ground state (12 atoms, 72 k-points, further k-points of its own for the field's response): 10 s on 16 vCPUs (AMD EPYC).", "phonopy, phonon spectrum and thermal properties from given force constants (12 atoms): 5 s on 4 vCPUs (AMD EPYC).", "phonopy, phonon density of states from given force constants (12 atoms): 3 s on 4 vCPUs (AMD EPYC).", "phonopy, phonon dispersion from given force constants (12 atoms): 2 s on 4 vCPUs (AMD EPYC).", "Together these used 1.8 vCPU-hours."]}}